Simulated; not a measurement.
{"formula": "Sr7Sb3O2", "space_group": "I4/mmm", "property": "plasma frequency and Fermi velocity", "method": {"name": "r²SCAN+rVV10", "program": "The DFT code and BoltzTraP2 26.3.1", "known_error": "In our tests on 28 metals, its plasma frequencies missed the measured ones by 13% in the median and were mostly too high, most of all in the magnets Fe and FeSn, at 1.7 and 2.6 times the measured."}, "notes": ["BoltzTraP2 interpolated the bands from 180 irreducible k-points. The sums over the Fermi surface are at 300 K, without spin–orbit coupling. The plasma frequency is Drude's, unscreened. All electrons are taken to have one mean free path λ, which isn't calculated. Correlations that make electrons heavier are left out."], "structure": {"cell": {"a": 5.004, "c": 27.47}, "sites": [["Sr", "2a", 0, 0, 0], ["Sr", "4e", 0, 0, 0.2004], ["Sr", "8g", 0, 0.5, 0.0945], ["Sb", "2b", 0, 0, 0.5], ["Sb", "4e", 0, 0, 0.3212], ["O", "4e", 0, 0, 0.0917]], "relaxed_in": "r²SCAN+rVV10", "starting_structure": "a calculated one from the Alexandria database"}, "values": {"plasma_frequency_eV": 1.93, "rms_fermi_velocity_1e5_m_per_s": 3.74, "resistivity_times_mean_free_path_1e-16_ohm_m2": 52.2, "lowest_plasma_frequency_eV": 0.99, "highest_plasma_frequency_eV": 2.26, "resistivity_times_mean_free_path_along_best_axis_1e-16_ohm_m2": 39.0, "resistivity_times_mean_free_path_along_worst_axis_1e-16_ohm_m2": 164}, "ground_state": {"method": "r²SCAN+rVV10", "program": "dft", "energy_above_hull_meV_per_atom": 53, "magnetic_order": "none"}, "notes_on_the_results": {"notes": ["The plasma frequency is 2.26 eV in the ab plane and 0.99 along c, with a root mean square of 1.93. On their own k-mesh, these sums have 0.29 states per eV and atom at the Fermi level.", "The resistivity times λ is 39.0 × 10⁻¹⁶ Ω m² in the ab plane and 164 along c, with a harmonic mean of 52.2."]}, "run_times": {"this_property": ["r²SCAN+rVV10 single point with band energies, 5 runs (12 atoms, 128 k-points): from 8 s (bands at 30 k-points) to 42 s (bands at 320 k-points) on 16 vCPUs (AMD EPYC), summing to 2.1 min.", "BoltzTraP2, band interpolation and Boltzmann transport, 3 runs (12 atoms, 9 bands): from 2 s (72 irreducible k-points) to 3 s (30 irreducible k-points) on 4 vCPUs (AMD EPYC), summing to 7 s.", "Together these used 34 vCPU-minutes."]}}